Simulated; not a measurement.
{"property": "binding energies and charge levels of a defect pair", "host": "SiGe, ordered as zinc blende (the real alloy is random)", "formula": "SiGe", "space_group": "F-43m", "defect": "a vacancy of Ge next to an interstitial F", "symbol": "v_Ge–F_i", "method": "The defects' values and the gaps are calculated by DFT, and not measured. The main ones are the hybrid HSE06's, with r²SCAN's beside them where those were obtained. The program is the DFT code (and for some runs version 0.2.0), a plane-wave PAW code, at 420 eV, with one mean-value k-point in each supercell. In every functional the cell is held at r²SCAN's lattice, and the host's sites and the distances between them are r²SCAN's. At each charge r²SCAN relaxed many starts in the small cell (sites, bonds made or broken, spins and random moves), and the best of those in the main cell. HSE06 then relaxed the best few at the charges that might be stable, with further starts where a carrier might settle on one atom. In the main cell the lowest states' energies add r²SCAN's change from that k-point to a 2×2×2 mesh. Charged cells have Kumagai and Oba's correction (Phys. Rev. B 89, 195205), by our own code, with the static permittivity. Band edges are the perfect crystal's in the same functional, a hybrid's from a coarse mesh plus r²SCAN's change to a fine one, and they aren't shifted to the measured gap. As a check of the size, r²SCAN's lowest structures were relaxed again in the large cell. There is no spin–orbit coupling, dispersion term or vibrational energy. Each run's spin is collinear and fixed. Open shells with no net spin were tried only on dangling bonds in a covalent crystal, or where some moments had turned over by themselves. Holes on separate anions were mostly tried only with parallel spins, so their net spin is undecided.", "known_error": "Against 60 measured levels of pairs, most of them in Si and none a deep one in an oxide, this method's HSE06 missed by 0.09 eV on average and by at most 0.42, so close levels or spins may be in the wrong order, and 14 of the 60 came out metastable or at or beyond a band's edge. Against 18 measured binding energies HSE06 missed by 0.21 eV on average and by at most 0.74, nearly always binding too strongly. Other functionals' values weren't checked against measurements. Levels in wide-gap oxides and nitrides are probably less sure, since they move with the share of exact exchange. The large cell moved about 95% of r²SCAN's levels and bindings by 0.09 eV or less, though it tends to move a layered host's further. Searching 61 defects again, with three times the random moves, found a lower state in HSE06 for 5 of them, by 0.2 to 0.5 eV, and at 7 of 183 stable charges.", "definitions": "The two parts are nearest neighbours of their kinds of site, and an interstitial lies beside its partner or on an atom beside it. A binding energy is the separate parts' energy less the pair's, so it's positive where they attract. At a fixed charge the parts share it in the cheapest way that their counted states allow, which may leave a hole (h⁺) or an electron (e⁻) to the crystal. At a given Fermi level each has its own stable charge, and electrons come and go at that level. A neutral defect is the lowest of its neutral state and its charged ones with their carriers given to the crystal, at the band's edge or self-trapped. Each charge has the lowest sites, shape and spin that were found for it, so a level may join states on unlike sites. Levels are thermodynamic. Stable charges, structures and unlabelled values are HSE06's. A level at or just beyond an edge is of a localised state, and may lie inside the real gap, above all where HSE06's is too narrow. Another functional's values are for the same charges, from its own valence band, and may lie outside its own gap. They're left out where no such state was obtained in it, or its lowest isn't counted. A state isn't counted if a carrier has over 30% of its weight spread on the far half of the atoms, so shallow, hydrogen-like levels are missing, and such a donor or acceptor shows as charged across the gap. Nor is one in which the host breaks down at an extreme charge, by joining its anions with more holes than the parts bring or by further atoms leaving their sites, though most that have a milder charge's shape do count, as do most pairs with v_O at +2. Such states weren't searched in full. A state's energy is its cell's less the perfect cell's, with its electrons exchanged at the valence band's top and no reservoir for its atoms. Its nearest atoms are in Å from its middle. An atom's moment is the spin in its share of the cell, which can be a neighbour's dangling bond's. A small v is a vacancy.", "notes_with_values_in_HSE06_unless_they_name_another_method": ["Some of these results are doubtful; see the notes after them."], "band_gap_eV": {"HSE06": 1.1, "r2SCAN": 0.77}, "binding_energies": {"at_fixed_charge": [{"reaction": "v_Ge(0) + F_i(+1) → v_Ge–F_i(+1)", "binding_eV": {"HSE06": 2.28, "r2SCAN": 2.32, "r2SCAN_in_the_large_cell": 2.34}}, {"reaction": "v_Ge(0) + F_i(-1) → v_Ge–F_i(-1)", "binding_eV": {"HSE06": 2.87, "r2SCAN": 2.64, "r2SCAN_in_the_large_cell": 2.63}}, {"reaction": "v_Ge(-1) + F_i(-1) → v_Ge–F_i(-2)", "binding_eV": {"HSE06": 2.36, "r2SCAN": 2.32, "r2SCAN_in_the_large_cell": 2.3}}], "by_fermi_level_in_HSE06": [{"fermi_level": "the valence band's top", "reaction": "v_Ge(0) + F_i(+1) → v_Ge–F_i(+1)", "doubt": "Undecided, since in HSE06 it would move by +0.5 eV with the rearranged states that aren't counted.", "binding_eV": {"HSE06": 2.28}}, {"fermi_level": "mid-gap", "reaction": "v_Ge(-1) + F_i(-1) → v_Ge–F_i(-1) + e⁻", "binding_eV": {"HSE06": 2.84}}, {"fermi_level": "the conduction band's bottom", "reaction": "v_Ge(-3) + F_i(-1) → v_Ge–F_i(-2) + 2 e⁻", "doubt": "Undecided, since in HSE06 it would move by -0.5 eV with the rearranged states that aren't counted.", "binding_eV": {"HSE06": 2.02}}], "between_neutral_defects_in_HSE06": {"doubt": "Undecided, since in HSE06 it would move by +0.7 eV with the rearranged states that aren't counted.", "binding_eV": {"HSE06": 2.88}, "with_their_carriers_in_the_crystal": ["F_i(-1)"]}}, "stable_charges_in_HSE06": [1, -1, -2], "charge_transition_levels": [{"transition": "(+1/-1)", "above_valence_band_eV": {"HSE06": 0.08, "r2SCAN": -0.02, "r2SCAN_in_the_large_cell": 0.0}, "below_conduction_band_in_HSE06_eV": 1.01}, {"transition": "(-1/-2)", "above_valence_band_eV": {"HSE06": 1.03, "r2SCAN": 0.66, "r2SCAN_in_the_large_cell": 0.66}, "below_conduction_band_in_HSE06_eV": 0.07}], "levels_of_metastable_charges_between": [{"transition": "(+1/0)", "above_valence_band_eV": {"HSE06": 0.15, "r2SCAN": 0.0}, "below_conduction_band_in_HSE06_eV": 0.94}, {"transition": "(0/-1)", "above_valence_band_eV": {"HSE06": 0.01, "r2SCAN": -0.04}, "below_conduction_band_in_HSE06_eV": 1.09}], "parts_alone": {"v_Ge": {"stable_charges_in_HSE06": [0, -1, -2, -3], "charge_transition_levels": [{"transition": "(0/-1)", "above_valence_band_eV": {"HSE06": 0.52, "r2SCAN": 0.34, "r2SCAN_in_the_large_cell": 0.33}, "below_conduction_band_in_HSE06_eV": 0.57}, {"transition": "(-1/-2)", "above_valence_band_eV": {"HSE06": 0.81, "r2SCAN": 0.61, "r2SCAN_in_the_large_cell": 0.63}, "below_conduction_band_in_HSE06_eV": 0.28}, {"transition": "(-2/-3)", "above_valence_band_eV": {"HSE06": 1.03}, "below_conduction_band_in_HSE06_eV": 0.06}], "levels_at_or_just_beyond_an_edge_in_HSE06": [{"transition": "(+1/0)", "above_valence_band_eV": {"HSE06": -0.07, "r2SCAN": -0.11, "r2SCAN_in_the_large_cell": -0.06}, "below_conduction_band_in_HSE06_eV": 1.17}]}, "F_i": {"stable_charges_in_HSE06": [1, -1], "charge_transition_levels": [{"transition": "(+1/-1)", "above_valence_band_eV": {"HSE06": 0.37, "r2SCAN": 0.14, "r2SCAN_in_the_large_cell": 0.15}, "below_conduction_band_in_HSE06_eV": 0.72}], "levels_of_metastable_charges_between": [{"transition": "(+1/0)", "above_valence_band_eV": {"HSE06": 0.83}, "below_conduction_band_in_HSE06_eV": 0.26}]}}, "states": [{"method": "HSE06, with r²SCAN's change to the finer mesh in its energy", "charge": 2, "stable_for_fermi_levels_eV": null, "net_spin_μB": 1, "structure": "One F lies 0.88 Å from a 4-fold site of Ge, with 1 Si at 1.64 Å. Its largest moments, in μB, are 0.27 on Si, 0.27 on Si and 0.26 on Si.", "energy_eV": {"HSE06": 3490.876}, "of_which_Kumagai_Oba_correction_eV": 0.227}, {"method": "HSE06, with r²SCAN's change to the finer mesh in its energy", "charge": 1, "stable_for_fermi_levels_eV": [0.0, 0.08], "net_spin_μB": 0, "structure": "One F lies between the sites, with 1 Si at 1.64 Å. A 4-fold site of Ge is empty, 1.12 Å from the F.", "energy_eV": {"HSE06": 3490.462}, "of_which_Kumagai_Oba_correction_eV": 0.036, "nearest_atoms": ["F -0.48 -0.20 0.20", "Si -1.13 -1.27 1.27", "Si 1.94 -0.87 -1.32", "Si 1.94 1.32 0.87", "Si -1.12 1.81 -1.81", "Ge -2.38 -2.65 -0.18", "Ge -2.38 0.18 2.66"], "next_state_found": {"method": "HSE06, with r²SCAN's change to the finer mesh in its energy", "higher_by_eV": {"HSE06": 0.07}, "net_spin_μB": 0, "structure": "One F lies between the sites, with 1 Si at 1.63 Å. A 4-fold site of Ge is empty, 1.03 Å from the F."}}, {"method": "HSE06, with r²SCAN's change to the finer mesh in its energy", "charge": 0, "stable_for_fermi_levels_eV": null, "net_spin_μB": 1, "structure": "One F lies between the sites, with 1 Si at 1.63 Å. A 4-fold site of Ge is empty, 1.12 Å from the F. Its largest moments, in μB, are 0.56 on Si.", "energy_eV": {"HSE06": 3490.616}, "of_which_Kumagai_Oba_correction_eV": 0}, {"method": "HSE06, with r²SCAN's change to the finer mesh in its energy", "charge": -1, "stable_for_fermi_levels_eV": [0.08, 1.03], "net_spin_μB": 2, "structure": "One Si lies 0.33 Å from a 4-fold site of Ge, with 1 F at 1.62 Å and 3 Si at 2.34 Å. One F lies between the sites, with 1 Si at 1.62 Å. A 4-fold site of Si is empty, 2.73 Å from the Si and 1.12 Å from the F. Those two atoms are 1.62 Å apart. Its largest moments, in μB, are 0.33 on Ge, 0.32 on Ge and 0.31 on Ge.", "energy_eV": {"HSE06": 3490.623}, "of_which_Kumagai_Oba_correction_eV": 0.135, "nearest_atoms": ["Si -0.83 0.83 0.84", "F 0.08 -0.09 -0.12", "Ge 2.07 -2.06 0.46", "Ge 2.10 0.46 -2.05", "Ge -0.47 -2.10 -2.05", "Si -2.08 2.09 -0.69", "Si -2.07 -0.71 2.09", "Si 0.71 2.08 2.09"], "next_state_found": {"method": "HSE06, with r²SCAN's change to the finer mesh in its energy", "higher_by_eV": {"HSE06": 0.15}, "net_spin_μB": 0, "structure": "One Si lies 0.38 Å from a 4-fold site of Ge, with 1 F at 1.62 Å and 3 Si at 2.34 Å. One F lies between the sites, with 1 Si at 1.62 Å. A 4-fold site of Si is empty, 2.78 Å from the Si and 1.17 Å from the F. Those two atoms are 1.62 Å apart."}}, {"method": "HSE06, with r²SCAN's change to the finer mesh in its energy", "charge": -2, "stable_for_fermi_levels_eV": [1.03, 1.1], "net_spin_μB": 1, "structure": "One Si lies 0.38 Å from a 4-fold site of Ge, with 1 F at 1.61 Å and 3 Si at 2.34 Å. One F lies between the sites, with 1 Si at 1.61 Å. A 4-fold site of Si is empty, 2.78 Å from the Si and 1.18 Å from the F. Those two atoms are 1.61 Å apart. Its largest moments, in μB, are 0.23 on Ge and 0.21 on Ge.", "energy_eV": {"HSE06": 3491.652}, "of_which_Kumagai_Oba_correction_eV": 0.435, "nearest_atoms": ["Si -0.83 0.83 0.87", "F 0.04 -0.05 -0.16", "Ge 2.02 -2.02 0.42", "Ge 2.02 0.35 -2.05", "Ge -0.35 -2.02 -2.06", "Si -2.07 2.08 -0.67", "Si -2.03 -0.74 2.12", "Si 0.75 2.03 2.11"]}, {"method": "HSE06, with r²SCAN's change to the finer mesh in its energy", "charge": -3, "stable_for_fermi_levels_eV": null, "net_spin_μB": 0, "structure": "One Si lies 0.41 Å from a 4-fold site of Ge, with 1 F at 1.60 Å and 3 Si at 2.34 Å. One F lies between the sites, with 1 Si at 1.60 Å. A 4-fold site of Si is empty, 2.81 Å from the Si and 1.21 Å from the F. Those two atoms are 1.60 Å apart.", "energy_eV": {"HSE06": 3492.886}, "of_which_Kumagai_Oba_correction_eV": 0.896}], "search": {"charges_tried": [-5, -4, -3, -2, -1, 0, 1, 2, 3], "r2SCAN_relaxations_in_the_small_cell": 608, "r2SCAN_relaxations_in_the_main_cell": 88, "HSE06_relaxations": 18}, "host_crystal": {"lattice": "relaxed in r²SCAN", "primitive_cell_Å": ["2.7725 -2.7725 0.0000", "-2.7725 0.0000 -2.7724", "2.7725 2.7725 0.0000"], "atoms_Å": ["Ge 2.7725 2.7725 0.0000", "Si 1.3863 -1.3863 -1.3862"], "static_permittivity_in_r2SCAN_xx_yy_zz": [13.0, 13.0, 13.0], "supercells": {"small": {"atoms": 64, "nearest_image_Å": 11.1}, "main": {"atoms": 216, "nearest_image_Å": 16.6, "matrix": [[3, 6, 3], [3, 0, 3], [3, 0, -3]], "k_point": [0.23, -0.23, -0.25]}, "large": {"atoms": 512, "nearest_image_Å": 22.2}}}, "notes_on_the_results": {"notes_with_values_in_HSE06_unless_they_name_another_method": ["v_Ge–F_i(+1) is metastable: in r²SCAN the same atoms are 0.49 eV lower as another defect, which isn't counted and wasn't itself searched. There: One Si lies on a 4-fold site of Ge, with 1 F at 1.64 Å and 3 Si at 2.34 to 2.36 Å. One F lies between the sites, with 1 Si at 1.64 Å. A 4-fold site of Si is empty, 2.62 Å from the Si and 1.04 Å from the F. Those two atoms are 1.64 Å apart.", "v_Ge–F_i(0) is metastable: in r²SCAN the same atoms are 0.58 eV lower as another defect, which isn't counted and wasn't itself searched. There: One Si lies on a 4-fold site of Ge, with 1 F at 1.63 Å and 3 Si at 2.34 to 2.35 Å. One F lies between the sites, with 1 Si at 1.63 Å. A 4-fold site of Si is empty, 2.69 Å from the Si and 1.08 Å from the F. Those two atoms are 1.63 Å apart. Its largest moments, in μB, are 0.50 on Ge.", "v_Ge–F_i(0) is metastable: in HSE06 the same atoms are 0.61 eV lower as another defect, which isn't counted and wasn't itself searched. There: One Si lies 0.31 Å from a 4-fold site of Ge, with 1 F at 1.63 Å and 3 Si at 2.34 to 2.35 Å. One F lies between the sites, with 1 Si at 1.63 Å. A 4-fold site of Si is empty, 2.71 Å from the Si and 1.10 Å from the F. Those two atoms are 1.63 Å apart. Its largest moments, in μB, are 0.51 on Ge.", "In HSE06, for Fermi levels from 0.00 to 0.67 eV, the atoms of v_Ge–F_i are lowest at the charge 0, by up to 0.59 eV, with an atom on or near another's site. That is taken as another defect and isn't counted, so the charges that are given as stable there are only metastable. There: One Si lies 0.31 Å from a 4-fold site of Ge, with 1 F at 1.63 Å and 3 Si at 2.34 to 2.35 Å. One F lies between the sites, with 1 Si at 1.63 Å. A 4-fold site of Si is empty, 2.71 Å from the Si and 1.10 Å from the F. Those two atoms are 1.63 Å apart. Its largest moments, in μB, are 0.51 on Ge.", "v_Ge(+1) is metastable: in r²SCAN the same atoms are 0.64 eV lower as another defect, which isn't counted and wasn't itself searched. There: One Si lies on a 4-fold site of Ge, with 3 Si at 2.35 Å. A 4-fold site of Si is empty, 2.45 Å from the Si. Its largest moments, in μB, are 0.56 on Si.", "v_Ge(0) is metastable: in r²SCAN the same atoms are 0.52 eV lower as another defect, which isn't counted and wasn't itself searched. There: One Si lies on a 4-fold site of Ge, with 3 Si at 2.36 to 2.41 Å. A 4-fold site of Si is empty, 2.23 Å from the Si.", "v_Ge(-1) is metastable: in r²SCAN the same atoms are 0.57 eV lower as another defect, which isn't counted and wasn't itself searched. There: One Si lies on a 4-fold site of Ge, with 3 Si at 2.35 to 2.37 Å. A 4-fold site of Si is empty, 2.33 Å from the Si. Its largest moments, in μB, are 0.43 on Si, 0.31 on Ge and -0.29 on Ge.", "v_Ge(-1) has another spin within 0.1 eV, so its spin is undecided.", "v_Ge(-2) is metastable: in r²SCAN the same atoms are 0.67 eV lower as another defect, which isn't counted and wasn't itself searched. There: One Si lies on a 4-fold site of Ge, with 3 Si at 2.36 Å. A 4-fold site of Si is empty, 2.29 Å from the Si. Its largest moments, in μB, are 0.44 on Si, 0.25 on Ge and 0.25 on Ge.", "v_Ge(-2) is metastable: in HSE06 the same atoms are 0.58 eV lower as another defect, which isn't counted and wasn't itself searched. There: One Si lies 0.77 Å from a 4-fold site of Ge, with 3 Si at 2.47 to 2.51 Å and 3 Ge at 2.91 to 3.02 Å. A 4-fold site of Si is empty, 1.63 Å from the Si.", "v_Ge(-3) is metastable: in r²SCAN the same atoms are 1.57 eV lower as another defect, which isn't counted and wasn't itself searched. There: One Si lies on a 4-fold site of Ge, with 3 Si at 2.36 to 2.37 Å. A 4-fold site of Si is empty, 2.21 Å from the Si. Its largest moments, in μB, are 0.39 on Si.", "F_i(+1) is metastable: in r²SCAN the same atoms are 0.20 eV lower as another defect, which isn't counted and wasn't itself searched. There: One Si lies 0.56 Å from a 4-fold site of Ge, with 1 F at 1.76 Å, 2 Si at 2.33 Å and 1 Ge at 2.37 Å. One F lies between the sites, with 2 Si at 1.75 to 1.76 Å. One Ge lies on a 4-fold site of Si, with 1 Si at 2.37 Å and 3 Ge at 2.43 to 2.45 Å.", "In r²SCAN, at some Fermi levels, the atoms of F_i are lower as another defect of charge +1, which isn't counted. There: One Si lies 0.56 Å from a 4-fold site of Ge, with 1 F at 1.76 Å, 2 Si at 2.33 Å and 1 Ge at 2.37 Å. One F lies between the sites, with 2 Si at 1.75 to 1.76 Å. One Ge lies on a 4-fold site of Si, with 1 Si at 2.37 Å and 3 Ge at 2.43 to 2.45 Å."]}, "run_times": ["search of many r²SCAN relaxations, four at a time, in the small cell, 15 runs (63 to 65 atoms): 130 to 2,513 s each on 16 vCPUs (AMD EPYC).", "r²SCAN relaxation, in the main cell, 89 runs: 5 to 18 s each on one H100.", "HSE06 band edges, in the primitive cell (2 atoms): 12 s on 32 vCPUs (AMD EPYC).", "r²SCAN band edges, in the primitive cell, 2 runs (2 atoms): 7 to 19 s each on 32 vCPUs (AMD EPYC).", "HSE06 relaxation, in the main cell, 19 runs: 10 to 4,109 s each on one H100.", "r²SCAN single point, in the main cell on 2×2×2 k-points, 25 runs: 7 to 15 s each on one H100.", "r²SCAN single point, in the main cell, 9 runs: 4 to 6 s each on one H100.", "r²SCAN relaxation, in the large cell, 5 runs: 13 to 36 s each on one H100."]}